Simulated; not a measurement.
{"formula": "Lu3Os", "space_group": "Pnma", "property": "relaxed structure and formation energy", "method": {"name": "r²SCAN", "program": "dft", "known_error": "On alloys and other crystals with few anions or none in our tests, it missed measured formation enthalpies by 0.05 eV per atom and volumes by 1.5% on average. Its competing phases and elements may have used any of our builds. Put on one zero, their energies agreed within 0.13 meV per atom in nine of ten, but about one magnetic run in fifty ended in another state."}, "notes": ["A learned potential took the relaxation's first steps, and DFT finished it. No distortion of lower symmetry was looked for, except any that an order of spins or orbitals brings, so the crystal may be unstable against one.", "The values with spin–orbit coupling rest on a further run, with no atom moved. All the others leave it out.", "The hull is built from a list of measured and predicted phases of these elements, in the same method. Most of those were relaxed by a learned potential and then loosely by DFT, which in a few left the potential's cell as it was.", "In our tests the cohesive energies of 22 transition metals missed by 0.4 eV per atom on average, and a compound carries its elements' errors in proportion.", "The states at the Fermi level are averaged over about 0.1 eV.", "A label such as Lu1 counts that element's sites, in the structure's order.", "The formation energy is relative to hcp Lu (ferromagnetic in r²SCAN, unlike the real metal; the moments lower that metal by about 25 meV per Lu atom) and hcp Os.", "Our list of phases has no other structure of this formula, so none was compared."], "structure": {"cell": {"a": 7.272, "b": 8.749, "c": 6.122}, "sites": [["Lu", "4c", 0.0385, 0.25, 0.1241], ["Lu", "8d", 0.1747, 0.0614, 0.6655], ["Os", "4c", 0.3822, 0.25, 0.9631]], "relaxed_in": "r²SCAN", "before_relaxation": {"source": "a calculated one from the Materials Project", "space_group": "Pnma", "cell": {"a": 7.29, "b": 8.848, "c": 6.161}, "sites": [["Lu", "4c", 0.0393, 0.25, 0.1289], ["Lu", "8d", 0.1756, 0.062, 0.6669], ["Os", "4c", 0.3834, 0.25, 0.9613]]}}, "values": {"formation_energy_eV_per_atom": -0.316, "energy_above_hull_meV_per_atom": 0, "cohesive_energy_eV_per_atom": 5.59, "band_gap_eV": 0.0, "states_at_fermi_level_per_eV_per_atom": 0.62, "unenhanced_sommerfeld_coefficient_mJ_per_K2_per_mol_of_atoms": 1.45, "density_g_per_cm3": 12.2, "volume_Å3_per_atom": 24.34, "magnetic_order": "none", "formation_energy_with_spin_orbit_eV_per_atom": -0.31, "band_gap_with_spin_orbit_eV": 0.0, "states_at_fermi_level_with_spin_orbit_per_eV_per_atom": 0.65, "dimensions_of_bonding": 3, "is_polar": false, "nearest_neighbours_Å": {"Lu–Os": 2.69}, "neighbours": {"Lu1": "2 Os at 2.69 and 2.77 Å (136° apart) and 8 Lu at 3.39 to 3.59 Å", "Lu2": "3 Os (1 at 2.80, 1 at 2.88 and 1 at 3.02 Å) and 8 Lu at 3.30 to 3.59 Å", "Os": "8 Lu at 2.69 to 3.02 Å"}, "lowest_mixture_of_other_formulas": [{"formula": "Lu5Os2", "space_group": "C2/c", "share_of_atoms": 0.875, "formation_energy_eV_per_atom": -0.332, "structure_is_by_analogy": true}, {"formula": "Lu", "share_of_atoms": 0.125}], "energy_above_that_mixture_meV_per_atom": -26}, "notes_on_the_results": {"notes": ["The relaxed crystal is itself among the listed phases, one from the Materials Project, and the Materials Project or the COD lists a sample in its space group.", "No lower state came from starting with parallel or opposed spins."]}, "run_times": {"relaxation_and_ground_state": ["r²SCAN single point, 2 runs (16 atoms): 31 s (90 k-points, light settings) and 54 s (24 k-points, spin-polarised) on 4 vCPUs (Intel Xeon).", "r²SCAN single point, 11 runs (16 atoms): from 14 s (240 k-points) to 56 s (90 k-points, spin-polarised, light settings) on 16 vCPUs, summing to 4.2 min.", "r²SCAN relaxation (16 atoms, 120 k-points, 7 steps): 29 s on 16 vCPUs (AMD EPYC).", "r²SCAN single point with band energies (16 atoms, 120 k-points, bands at 138 k-points): 30 s on 16 vCPUs (AMD EPYC).", "r²SCAN single point with density of states (16 atoms, 54 k-points, 432-point k-mesh for the density of states): 23 s on 16 vCPUs (AMD EPYC).", "r²SCAN+SOC single point with density of states (16 atoms, 54 k-points, 432-point k-mesh for the density of states): 72 s on 16 vCPUs (AMD EPYC).", "Together these used 1.9 vCPU-hours."]}}